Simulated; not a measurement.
{"formula": "La2Ir2Al", "space_group": "Cmce", "property": "optical response and colour of a metal", "method": {"name": "r²SCAN", "program": "dft", "known_error": "In our tests on 21 metals, its reflectance near 633 nm missed the measured one by 4 percentage points in the median, but by 19 to 28 in copper, TiN and AuAl₂, and in an earlier test by 38 in VN."}, "notes": ["The spectrum is that of independent particles, without local fields or spin–orbit coupling. The free electrons' damping isn't calculated, but taken as 0.1 eV. The transitions between bands are smeared by 0.1 eV, and their lifetimes, which would smooth peaks and dips, are left out.", "A reflectance is a flat surface's at normal incidence, and the colour is that of its mirror reflection in daylight. They and ε are means over polarisations. The film is free-standing and has that mean ε, and the sunlight is AM1.5G. The sphere is far smaller than the wavelength, and a value for a range is a mean over photon energy.", "r²SCAN misplaces the f levels of La, so the transitions from or to them are unreliable.", "The lowest plasmon is taken as the first energy at which ε₁ rises through zero with an ε₂ under 2, or under 5 if that zero is sharp. The strongest peak of energy loss can lie far higher. Over 8 eV ε₁ often grazes zero, so the plasmon can be many eV wide, and another zero could have counted. Its energy hasn't been tested against measurement."], "values": {"unscreened_plasma_energy_of_free_electrons_eV": 3.27, "least_unscreened_plasma_energy_over_polarisations_eV": 2.73, "polarisation_of_plasmon_and_onset": "along c", "lowest_plasmon_eV": 12.92, "interband_onset_eV": null, "reflectance_percent": {"450 nm": 52, "550 nm": 49, "633 nm": 49, "650 nm": 50}, "permittivity_at_633_nm": {"ε1": 3.5, "ε2": 18}, "interband_ε2": {"0.5 eV": 56, "0.75 eV": 34, "1 eV": 28, "1.25 eV": 24, "1.5 eV": 23, "2 eV": 18, "3 eV": 15, "5 eV": 8.2}, "colour_CIELAB": {"L*": 76, "a*": 1, "b*": -2, "C*": 2}, "sunlight_absorbed_by_an_opaque_piece_percent": 45, "daylight_through_a_10_nm_film_percent": 24, "width_of_hyperbolic_range_eV": 0.0, "absorption_of_a_small_sphere_in_water_um2_per_um3": {"400 to 700 nm": 13, "700 to 1350 nm": 5.8}, "mean_interband_ε2_from_800_to_2500_nm": 30}, "structure": {"cell": {"a": 5.978, "b": 10.123, "c": 7.381}, "sites": [["La", "8f", 0, 0.1632, 0.4078], ["Ir", "8e", 0.25, 0.4088, 0.25], ["Al", "4a", 0, 0, 0]], "relaxed_in": "r²SCAN", "starting_structure": "a calculated one, made by putting other elements into a structure from the Materials Project or the Crystallography Open Database and relaxing it with the learned potential PET-OMat"}, "ground_state": {"method": "r²SCAN", "program": "dft", "energy_above_hull_meV_per_atom": 30, "magnetic_order": "none"}, "notes_on_the_results": {"notes": ["The free electrons' plasma energy is 3.27 eV (3.0 along a, 2.7 along b and 3.9 along c). The plasmon is given for light polarised along c, where the crystal conducts best. That polarisation's ε₁ first rises through zero at 2.04 eV, but with an ε₂ of 18 that is too damped to count as a plasmon. The lowest zero that is sharp, or has little loss, is the plasmon at 12.92 eV.", "For light polarised along c, the ε₂ of the transitions between bands is already over 1 at 0.3 eV, the lowest energy that is looked at, so no onset is given. A clear window, in which it stays under 1 just above the plasmon, is looked for only where the plasmon lies under 5 eV.", "At 633 nm, by axis, ε is 5.8 + 22i along a, 6.2 + 13i along b and −1.5 + 18i along c. Depending on the polarisation, it reflects 52% along a, 42% along b and 54% along c, a contrast of 12 points.", "The absorption of a small sphere of it in water has no strong, clear peak between 0.5 and 5 eV, but rises to 64 μm² per μm³ by 5 eV. The sphere's plasmon needs ε₁ near −3.5 and a small ε₂.", "From 2.53 eV to 3.69 eV, ε₁ is negative for one polarisation and positive for another, and that is the widest of several such stretches. But to count as hyperbolic it has to be larger in size than ε₂ in both, and no such range is 0.05 eV wide. Within that stretch it comes nearest at 2.84 eV, where ε is −1.4 + 17i along a, 4.6 + 17i along b and −3.6 + 16i along c.", "The remaining notes are on the crystal's structure and ground state.", "The crystal lies 30 meV per atom above another structure of this formula, one from Alexandria in space group C2/c."]}, "run_times": {"this_property": ["r²SCAN single point with independent-particle optics (10 atoms, 240 k-points, 120-point k-mesh for the optics, 192 bands, k·p interpolation between the k-points): 2.9 min on 4 vCPUs (Intel Xeon)."]}}